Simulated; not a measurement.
{"formula": "AgIn5S8", "space_group": "F-43m", "property": "point defect", "of": {"defect": "In on Ag's site"}, "method": {"name": "HSE06 supercell at one k-point, with the atoms held where r²SCAN left them after a search in PBEsol, and corrected for its size", "program": "VASP 6.6.1, with our DFT code for the band gap and the permittivities, and pydefect 0.10.1 for the correction"}, "notes": ["Only the nearest neighbours are listed, so longer bonds may be left out.", "A shallow level's depth isn't the hybrid's own, since the model takes its mass and permittivity from the study in r²SCAN.", "The remaining notes are on the crystal's structure and ground state.", "r²SCAN puts Cu's and Ag's filled d levels too high, so such a compound's gap is typically 0.6 to 1.1 eV too narrow, and can close."], "caution": "Some of these results are doubtful; see the notes after them.", "structure": {"cell": {"a": 10.882}, "sites": [["Ag", "4a", 0, 0, 0], ["In", "4c", 0.25, 0.25, 0.25], ["In", "16e", 0.6309, 0.6309, 0.6309], ["S", "16e", 0.3839, 0.3839, 0.3839], ["S", "16e", 0.8676, 0.8676, 0.8676]], "relaxed_in": "r²SCAN", "starting_structure": "a calculated one from the Materials Project"}, "values": {"host_band_gap_eV": 0.95, "stable_charges": [2, 1, 0], "further_charges_may_be_stable": true, "transition_levels": [{"charges": "+2/+1", "above_valence_band_eV": 0.9, "below_conduction_band_eV": 0.05, "kind": "shallow donor"}, {"charges": "+1/0", "above_valence_band_eV": 0.94, "below_conduction_band_eV": 0.01, "kind": "shallow donor"}]}, "ground_state": {"method": "r²SCAN", "program": "our DFT code", "energy_above_hull_meV_per_atom": 0, "magnetic_order": "none"}, "notes_on_the_results": {"notes": ["Charges from +2 to 0 were calculated, in a supercell of 56 atoms whose images lie 10.9 Å apart. There, at one mean-value k-point, away from Γ, VASP relaxed ten defect structures with PBEsol, and then, with r²SCAN, the best at each charge that the defect held. A relaxation stops, often at its first step in the second functional, once it is predicted to gain under 4 meV more in the first or 8 meV in the second, and that gain is counted. One that runs out of steps may have up to 50 meV left. The size correction (after Kumagai and Oba) uses a static permittivity of 12.8, from our DFT code's perturbation theory with r²SCAN. That functional gives this crystal a direct gap of only 0.51 eV, so the permittivity is a rough one, from a coarse k-mesh that avoids the points of high symmetry.", "VASP then ran HSE06 on two of the defect's structures and on the perfect cell, with the atoms held. Those are the states that were stable in r²SCAN or might become so, and the hybrid hasn't tested any other charge. The valence-band top is the perfect cell's highest level, moved by r²SCAN's step from its k-point to the true top, and the gap of 0.9 eV is HSE06's by our DFT code.", "As the Fermi level rises through the gap, the defect's charge goes from +2 to +1, then 0. (+2/+1) is shallow: no deeper state of its electron was found, and a hydrogen-like model with a calculated band mass of 0.14 free-electron masses binds it by roughly 0.046 eV. (+1/0) is shallow: no deeper state of its electron was found, and a hydrogen-like model with a calculated band mass of 0.14 free-electron masses binds it by roughly 0.011 eV. No negative state was found to be stable in the gap.", "Counting from the valence-band top, the study from r²SCAN's energies, in the same gap, has (+2/+1) shallow, about 0.046 eV from the conduction-band bottom by a hydrogen-like model; (+1/0) shallow, about 0.011 eV from the conduction-band bottom by a hydrogen-like model.", "At a charge of +2, it has 4 S at 2.45 Å, where Ag had 4 S at 2.50 Å.", "In HSE06 some of the charge is in a band at a charge of +1, so that state is left out.", "No run was made at a negative charge, since the search stops where PBEsol shows no level of the defect's own for more electrons, so such a state isn't ruled out.", "These further numbers aren't settled. A state at a charge of +1 isn't counted, since some of the charge is in a band. If it is counted, then by HSE06's own states, at +2 and +1, (+2/+1) lies 0.59 eV inside the conduction band. The energy of so spread an electron depends on the cell. At its one k-point, the perfect crystal's lowest empty level lies 0.97 eV above the conduction-band bottom, and the electron gains up to 0.10 eV by exchange with itself.", "The remaining notes are on the crystal's structure and ground state.", "Learned potentials relaxed some other structures of this formula and put them higher, and DFT didn't calculate them, so one may still be lower."], "on_the_method": {"known_error": "This sort of defect wasn't checked systematically, but donors' levels deeper than 0.1 eV were 0.3 eV from measured ones on average, and anion vacancies' 0.5 eV."}}, "run_times": {"this_property": ["Our DFT code, r²SCAN single point (14 atoms, 3×3×3 k-mesh): 5 s on 4 vCPUs (AMD EPYC 9R45).", "Our DFT code, HSE06 single point with band energies (14 atoms, 4×4×4 k-mesh, bands at 1 k-point): 77 s on 16 vCPUs (Intel Xeon).", "Our DFT code, HSE06 single point (14 atoms, 4×4×4 k-mesh): 43 s on 16 vCPUs (Intel Xeon).", "Our DFT code, r²SCAN single point with band energies (14 atoms, 4×4×4 k-mesh, bands at 4 k-points): 20 s on 4 vCPUs (Intel Xeon).", "Our DFT code, r²SCAN DFPT permittivity and Born charges with their ground state (14 atoms, 3×3×3 k-mesh): 5.4 min on 4 vCPUs (Intel Xeon).", "Our DFT code, r²SCAN DFPT Γ-point phonons with their ground state (14 atoms, 3×3×3 k-mesh): 10 min on 16 vCPUs (Intel Xeon).", "pydefect, finite-size charge corrections, 8 runs: 2 to 3 s each on 4 vCPUs (Intel Xeon), summing to 17 s.", "Its runs, timed or not, include those on the perfect crystal, and the semilocal search for the defect's structures."]}}